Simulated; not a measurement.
{"material": "amorphous La₀.₇Al₀.₃O₁.₅ on 4H-SiC", "family": "amorphous insulators on GaN and silicon carbide", "design": {"channel": "4H-SiC", "host": "La", "guest": "Al", "share": 0.3, "nitrogen": 0}, "what": "one cell of amorphous La₀.₇Al₀.₃O₁.₅", "formula": "Al12La28O60", "method": "Quenched from the melt with the learned potential PET-MAD, which also gave the vibrations, and relaxed with its cell in r²SCAN (our DFT code). The gap with vibrations is from one snapshot, so its difference from the gap at rest is noisy. A gap is at Γ. It passes over one filled level for every 20 anions, and up to as many empty ones that are spread over fewer than ten atoms. The optical permittivity is from r²SCAN in VASP.", "check_against_measurements": {"summary": "Barriers for holes were compared with 18 photoemission values from three groups, mostly of simple oxides on GaN. A change of insulator within one group's values was 0.63 eV off, against 1.03 eV for predicting no change, but among the metal oxides alone it was hardly better than predicting no change. Barriers for electrons failed the same check (1.6 eV off, no better than no change), and oxynitrides, the interface's own dipole and the other properties are unchecked.", "properties": {"barrier for holes": {"bar": "missed, with an error in a change of 0.63 eV, where 0.5 was allowed and predicting no change gives 1.03", "least_change_taken_as_resolved": "0.65 eV"}}, "failed": {"barrier for electrons": "an error in a change of 1.63 eV, against a bar of 0.50 and 1.60 for predicting no change"}}, "known_limit": "Against 12 measured cases on GaN and SiC, ten of this method's conduction edges were within about 0.8 eV, as often high as low. MgO's was about 3 eV too low, and that of an oxide of Al and Ti 1.5 eV too high. So a change in the barrier for electrons between insulators was no better than predicting none.", "caveats": ["By our own rule, a cell is partly crystallised if its cations' strongest Bragg peak is over half a perfect crystal's. Glassy ones have 0.15 to 0.4 of it, and some lie between.", "The hybrid's gaps of these glasses can miss those of real films by about 2 eV either way. Silica's is 9.9 eV against a measured 8.9 (Afanas'ev and Stesmans, 2000), and MgO's barriers on GaN are 2.3 eV for holes and 0.1 for electrons, against a measured 1.2 and 2.8 (Supardan and colleagues, 2019)."], "quench_ps": 13.8, "partly_crystallised": false, "density_g_cm3": 5.345, "optical_permittivity_zz": 3.713, "gap_ev": {"r2scan": 3.955, "hse06": 4.94, "dielectric_dependent_pbe0": 5.85, "dielectric_dependent_pbe0_with_vibrations": 5.602}, "cations": {"Al": {"anions_around": 4.0, "median_bond_angstrom": 1.768}, "La": {"anions_around": 6.643, "median_bond_angstrom": 2.479}}, "largest_force_left_ev_angstrom": 0.051, "structure_from_learned_potential": {"lattice_angstrom": [[11.699, 0.0, 0.0], [0.0, 11.699, 0.0], [0.0, 0.0, 11.699]], "sites_fractional": [["La", 0.7987, 0.7193, 0.7221], ["La", 0.6057, 0.5736, 0.546], ["O", 0.9062, 0.8716, 0.1128], ["Al", 0.7017, 0.9962, 0.7803], ["Al", 0.7974, 0.96, 0.1617], ["O", 0.0989, 0.7827, 0.3357], ["La", 0.9258, 0.1165, 0.6708], ["Al", 0.4507, 0.1466, 0.8607], ["O", 0.0376, 0.9504, 0.7322], ["O", 0.565, 0.8709, 0.3693], ["La", 0.8544, 0.4988, 0.9557], ["O", 0.4971, 0.2803, 0.9094], ["La", 0.3408, 0.7303, 0.8214], ["Al", 0.8843, 0.219, 0.1342], ["O", 0.5461, 0.3504, 0.2286], ["O", 0.5369, 0.2445, 0.4312], ["O", 0.2071, 0.7005, 0.9755], ["La", 0.4105, 0.285, 0.0929], ["O", 0.8241, 0.0634, 0.8407], ["O", 0.4428, 0.4951, 0.4035], ["La", 0.4456, 0.8585, 0.5385], ["La", 0.8715, 0.4201, 0.3997], ["La", 0.6474, 0.1534, 0.274], ["O", 0.4586, 0.048, 0.5333], ["O", 0.777, 0.6497, 0.0721], ["O", 0.7981, 0.5179, 0.6058], ["O", 0.4332, 0.6536, 0.6508], ["O", 0.0016, 0.5755, 0.4094], ["La", 0.9558, 0.905, 0.9148], ["O", 0.3067, 0.4342, 0.1805], ["La", 0.2191, 0.0414, 0.787], ["O", 0.0263, 0.1959, 0.1708], ["Al", 0.5401, 0.3815, 0.3745], ["O", 0.0819, 0.1837, 0.7745], ["Al", 0.6259, 0.7918, 0.2588], ["La", 0.5543, 0.1964, 0.6254], ["La", 0.6228, 0.7363, 0.9783], ["La", 0.1009, 0.8652, 0.5668], ["O", 0.2797, 0.9091, 0.4353], ["La", 0.7058, 0.2145, 0.9469], ["O", 0.5824, 0.0779, 0.8262], ["O", 0.891, 0.4947, 0.2016], ["La", 0.6719, 0.5109, 0.1826], ["La", 0.7756, 0.8862, 0.4746], ["Al", 0.1054, 0.6207, 0.9022], ["La", 0.3207, 0.1182, 0.4114], ["O", 0.1448, 0.1631, 0.5036], ["O", 0.5716, 0.1432, 0.0985], ["O", 0.9781, 0.6865, 0.8493], ["O", 0.0442, 0.3247, 0.3692], ["O", 0.3013, 0.8556, 0.1906], ["O", 0.718, 0.0201, 0.632], ["O", 0.8872, 0.3064, 0.0148], ["O", 0.5471, 0.6862, 0.1822], ["O", 0.8065, 0.0956, 0.0954], ["O", 0.9339, 0.7537, 0.5812], ["O", 0.3557, 0.1278, 0.2129], ["La", 0.455, 0.9714, 0.105], ["Al", 0.8211, 0.384, 0.6801], ["O", 0.6581, 0.7579, 0.5842], ["O", 0.1842, 0.5638, 0.7817], ["La", 0.3427, 0.6692, 0.1186], ["O", 0.5012, 0.4156, 0.6382], ["O", 0.7539, 0.7322, 0.3161], ["O", 0.2882, 0.8756, 0.6921], ["O", 0.0633, 0.5025, 0.9875], ["La", 0.3208, 0.4999, 0.5967], ["La", 0.9882, 0.119, 0.3622], ["O", 0.3586, 0.084, 0.9606], ["O", 0.9368, 0.4266, 0.7718], ["O", 0.1378, 0.4004, 0.6064], ["O", 0.8683, 0.2912, 0.5695], ["O", 0.7998, 0.0047, 0.3075], ["O", 0.6593, 0.8929, 0.1442], ["O", 0.6693, 0.4586, 0.3902], ["O", 0.7148, 0.8581, 0.8383], ["O", 0.1975, 0.2838, 0.0226], ["O", 0.4561, 0.5963, 0.9483], ["Al", 0.2078, 0.8841, 0.3042], ["La", 0.0194, 0.5692, 0.6308], ["O", 0.3794, 0.1687, 0.7323], ["O", 0.6993, 0.5976, 0.8372], ["O", 0.7107, 0.32, 0.7599], ["O", 0.439, 0.8257, 0.9759], ["La", 0.0949, 0.3925, 0.1573], ["O", 0.1798, 0.6596, 0.5408], ["La", 0.5544, 0.4595, 0.839], ["Al", 0.3156, 0.464, 0.3256], ["La", 0.9182, 0.6955, 0.2189], ["Al", 0.1314, 0.649, 0.3985], ["O", 0.6713, 0.4182, 0.0083], ["O", 0.1238, 0.9776, 0.9542], ["O", 0.2721, 0.3538, 0.4199], ["O", 0.8153, 0.2573, 0.2653], ["Al", 0.1401, 0.3126, 0.4843], ["O", 0.9486, 0.9922, 0.5083], ["O", 0.1428, 0.0193, 0.2867], ["La", 0.1201, 0.3533, 0.8382], ["La", 0.1795, 0.0897, 0.0978], ["O", 0.2366, 0.5901, 0.3133]]}, "structure_after_r2scan": {"lattice_angstrom": [[11.527, 0.088, 0.041], [0.088, 11.749, 0.162], [0.041, 0.162, 11.87]], "sites_fractional": [["La", 0.7944, 0.725, 0.7231], ["La", 0.6085, 0.5736, 0.5427], ["O", 0.9073, 0.8701, 0.1111], ["Al", 0.7034, 0.9992, 0.784], ["Al", 0.7993, 0.9605, 0.1622], ["O", 0.0957, 0.7832, 0.3356], ["La", 0.9303, 0.1164, 0.6701], ["Al", 0.4502, 0.1528, 0.8625], ["O", 0.0422, 0.9497, 0.7324], ["O", 0.5606, 0.8714, 0.3662], ["La", 0.8528, 0.4984, 0.951], ["O", 0.4937, 0.285, 0.9089], ["La", 0.3428, 0.7265, 0.8201], ["Al", 0.8839, 0.2214, 0.1359], ["O", 0.5426, 0.3494, 0.2345], ["O", 0.5411, 0.2406, 0.4333], ["O", 0.2022, 0.701, 0.9681], ["La", 0.4121, 0.2886, 0.0931], ["O", 0.8274, 0.0641, 0.8408], ["O", 0.4387, 0.4942, 0.4033], ["La", 0.4477, 0.8572, 0.5387], ["La", 0.8727, 0.42, 0.4035], ["La", 0.6442, 0.153, 0.2734], ["O", 0.4534, 0.047, 0.5375], ["O", 0.7802, 0.6455, 0.0718], ["O", 0.797, 0.5187, 0.6084], ["O", 0.4353, 0.6462, 0.6564], ["O", 0.9947, 0.5786, 0.4166], ["La", 0.958, 0.9021, 0.914], ["O", 0.3109, 0.4444, 0.1755], ["La", 0.2236, 0.0389, 0.7877], ["O", 0.0278, 0.2008, 0.1734], ["Al", 0.5392, 0.3794, 0.3784], ["O", 0.0863, 0.185, 0.7737], ["Al", 0.6245, 0.7918, 0.2599], ["La", 0.5526, 0.1918, 0.6252], ["La", 0.624, 0.7356, 0.9816], ["La", 0.1047, 0.8659, 0.5675], ["O", 0.2795, 0.9046, 0.4328], ["La", 0.7083, 0.2149, 0.9472], ["O", 0.5835, 0.0824, 0.8294], ["O", 0.897, 0.4926, 0.2069], ["La", 0.6719, 0.5055, 0.1823], ["La", 0.7787, 0.8858, 0.4742], ["Al", 0.1047, 0.6172, 0.8977], ["La", 0.32, 0.1148, 0.4065], ["O", 0.1446, 0.1607, 0.5036], ["O", 0.5733, 0.1449, 0.0975], ["O", 0.975, 0.6833, 0.8446], ["O", 0.0436, 0.3237, 0.3695], ["O", 0.2982, 0.8557, 0.1887], ["O", 0.7174, 0.0193, 0.6367], ["O", 0.8863, 0.3077, 0.0154], ["O", 0.5472, 0.6871, 0.1842], ["O", 0.8111, 0.0972, 0.0976], ["O", 0.9321, 0.7582, 0.5828], ["O", 0.3575, 0.1268, 0.2103], ["La", 0.4553, 0.9709, 0.1024], ["Al", 0.8222, 0.385, 0.6833], ["O", 0.6543, 0.7594, 0.5819], ["O", 0.1853, 0.5591, 0.7804], ["La", 0.341, 0.6717, 0.1138], ["O", 0.5064, 0.4133, 0.6335], ["O", 0.7547, 0.7328, 0.3177], ["O", 0.2894, 0.8729, 0.6904], ["O", 0.0625, 0.5011, 0.9858], ["La", 0.3216, 0.4993, 0.5919], ["La", 0.9873, 0.1203, 0.3614], ["O", 0.3583, 0.0854, 0.9599], ["O", 0.9403, 0.426, 0.7704], ["O", 0.1398, 0.4012, 0.5959], ["O", 0.8637, 0.2915, 0.5753], ["O", 0.8016, 0.0015, 0.3061], ["O", 0.6598, 0.8937, 0.1452], ["O", 0.6681, 0.4577, 0.3901], ["O", 0.7177, 0.8608, 0.843], ["O", 0.2009, 0.2858, 0.025], ["O", 0.4557, 0.5973, 0.9492], ["Al", 0.2067, 0.8827, 0.3039], ["La", 0.0186, 0.5693, 0.6311], ["O", 0.3786, 0.1745, 0.7356], ["O", 0.6976, 0.6012, 0.8392], ["O", 0.7139, 0.3282, 0.771], ["O", 0.4372, 0.8253, 0.9765], ["La", 0.0951, 0.3953, 0.1581], ["O", 0.1805, 0.6599, 0.5382], ["La", 0.5531, 0.4629, 0.8358], ["Al", 0.3148, 0.4624, 0.3212], ["La", 0.9185, 0.6938, 0.2182], ["Al", 0.1263, 0.6493, 0.4002], ["O", 0.6655, 0.4191, 0.0115], ["O", 0.1218, 0.9827, 0.9542], ["O", 0.2754, 0.3431, 0.4081], ["O", 0.8121, 0.2577, 0.2646], ["Al", 0.1435, 0.31, 0.4806], ["O", 0.9477, 0.995, 0.5095], ["O", 0.1422, 0.0195, 0.287], ["La", 0.1234, 0.3496, 0.8419], ["La", 0.1774, 0.0898, 0.097], ["O", 0.2237, 0.582, 0.3126]]}, "run_times": ["r²SCAN and HSE06 on the channel's crystal in our DFT code (8 atoms): 8 s on 16 vCPUs (Intel Xeon).", "melt, quench and vibrations of the glass with PET-MAD, 6 runs (100 atoms): 1,392 to 1,941 s each on 4 vCPUs (AMD EPYC).", "r²SCAN relaxation of the glass in our DFT code, 6 runs (100 atoms): 110 to 1,092 s each on 16 vCPUs (AMD EPYC, Intel Xeon).", "levels of the glass in our DFT code, once with HSE06 and twice with dielectric-dependent PBE0, 6 runs (100 atoms): 223 to 820 s each on 16 vCPUs (AMD EPYC, Intel Xeon).", "melt and quench of the insulator on the channel with PET-MAD, 10 runs (270 atoms): 967 to 1,431 s each on 16 vCPUs (AMD EPYC).", "r²SCAN relaxation of the stack in our DFT code, 10 runs (366 atoms): 293 to 808 s each on 16 vCPUs (AMD EPYC, Intel Xeon)."]}